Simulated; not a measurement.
{"formula": "Sn3TeSe6", "space_group": "P2_1/m", "property": "orbital make-up of the electronic states", "method": {"name": "r²SCAN+rVV10, with Löwdin's projections of the states", "program": "our DFT code", "known_error": "In our tests on 61 crystals, our DFT code and VASP agreed within 0.05 eV on a centre and 1 point on a share nine times in ten, but another choice of orbitals often changes a share by 10 to 60% of itself, and typically moves a centre by 0.1 eV, or by 0.3 for an early metal's d and 0.7 for a metal's p."}, "notes": ["Our DFT code projects the states on free atoms' orbitals, made orthogonal by Löwdin's method, and our own script averages over energy, so counts and shares are approximate.", "A shell's centre is the mean energy of the middle 80% of its filled states, over all its element's atoms, and its marks are the means around their 10% and 90% points. Its count includes its share of the bonds, so a formally empty shell has one too.", "Energies are from the Fermi level, and states are counted down to −17 eV. A shell may have gaps between its marks, so its centre is a mean and needn't be a level. Weight in a distant band can pull a mark far out, and the centre too.", "Densities of states are of both spins, and are converged to about 5%, except beside narrow peaks and in dips. Those at the Fermi level are averaged over about 0.1 eV, so beside a steep edge they take in its tail.", "The rest of the states lies in shells that aren't named, such as most elements' outer s, or in no orbital, as between the atoms.", "These states are calculated without spin–orbit coupling, which would split Se 4p, Sn 5p and Te 5p."], "caution": "The crystal's structure or ground state is in some doubt; see the notes after the results.", "structure": {"cell": {"a": 10.76, "b": 3.954, "c": 13.237, "beta": 96.89}, "sites": [["Sn", "2e", 0.0518, 0.25, 0.1604], ["Sn", "2e", 0.4437, 0.25, 0.664], ["Sn", "2e", 0.8581, 0.25, 0.4348], ["Te", "2e", 0.6657, 0.25, 0.9461], ["Se", "2e", 0.0985, 0.25, 0.4154], ["Se", "2e", 0.1533, 0.25, 0.9767], ["Se", "2e", 0.1926, 0.25, 0.7049], ["Se", "2e", 0.4993, 0.25, 0.134], ["Se", "2e", 0.6269, 0.25, 0.4782], ["Se", "2e", 0.7682, 0.25, 0.7756]], "relaxed_in": "r²SCAN+rVV10", "starting_structure": "a calculated one from the Alexandria database"}, "values": {"filled_shells": {"Sn 5s": {"electrons_per_atom": 1.7, "centre_eV": -6.31, "lower_mark_eV": -10.4, "upper_mark_eV": -1.1}, "Sn 5p": {"electrons_per_atom": 1.9, "centre_eV": null, "lower_mark_eV": null, "upper_mark_eV": -1.5}, "Te 5s": {"electrons_per_atom": 1.9, "centre_eV": -12.02, "lower_mark_eV": -15.1, "upper_mark_eV": -4.7}, "Te 5p": {"electrons_per_atom": 3.2, "centre_eV": null, "lower_mark_eV": null, "upper_mark_eV": -2.7}, "Se 4p": {"electrons_per_atom": 4.4, "centre_eV": -2.85, "lower_mark_eV": -6.1, "upper_mark_eV": -1.1}}, "states_at_the_fermi_level_per_eV_per_atom": 0.006, "mean_states_per_eV_per_atom_in_ranges_from_the_fermi_level": {"−1.5 to 0 eV": 0.48, "−0.3 to 0 eV": 0.11, "0 to 0.3 eV": 0.009, "0 to 1.5 eV": 0.3}, "shares_at_the_fermi_level_percent": {"Se 4p": 64, "Sn 5s": 23, "Sn 5p": 6, "Te 5p": 3, "the rest": 4}, "states_at_the_fermi_level_per_eV_per_atom_of_its_element": {"Sn 5s": 0.005, "Sn 5p": 0.001, "Te 5s": 0.0, "Te 5p": 0.002, "Se 4p": 0.006}}, "ground_state": {"method": "r²SCAN+rVV10", "program": "our DFT code", "energy_above_hull_meV_per_atom": 105, "magnetic_order": "none"}, "notes_on_the_results": {"notes": ["Part of Sn 5p lies far down, among the s bands, which pull its lower mark down to −13.4 eV, and can pull its centre too, which comes out at −4.66 eV, so neither is given as a value.", "Part of Te 5p lies far down, among the s bands, which pull its lower mark down to −10.2 eV, and can pull its centre too, which comes out at −4.97 eV, so neither is given as a value.", "Within 1.5 eV of the Fermi level the density of states, per eV and atom and averaged over about 0.1 eV, is highest (0.95) at −1.45 eV. Within 1.5 eV of the Fermi level it is lowest (0.004) at +0.05 eV.", "The remaining notes are on the crystal's structure and ground state.", "The ground state's bands, in r²SCAN+rVV10, touch or overlap only slightly, and that functional can close a real gap."]}, "run_times": {"this_property": ["Our DFT code, r²SCAN+rVV10 single point with density of states (20 atoms, 72 k-points, 510-point k-mesh for the density of states): 3.1 min on 16 vCPUs (Intel Xeon)."]}}